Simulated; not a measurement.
{"formula": "Bi2ZnPdO6", "space_group": "R3", "property": "electronic permittivity and Born charges", "method": {"name": "HSE06 perturbation theory, with the ions held, on the structure from r²SCAN", "program": "dft", "known_error": "In our tests of HSE06 on 19 crystals without moments, the electronic permittivity was typically 2% from the measured one, and at worst 35% too low."}, "notes": ["The indices and the reflectance, at normal incidence, hold well below the gap and above the vibrations, and the polarisability is by Clausius and Mossotti's relation. A single permittivity is a mean over directions, and the single index and the reflectance follow from the mean electronic permittivity. The principal indices are listed lowest first, and the birefringence is their spread.", "Tensors have x along a and y in the plane of a and b, and a Born tensor is that of the atom at its site's listed position, with a row for each direction of the field. An element's sites are numbered in the structure's order.", "The structure's stability wasn't tested in HSE06.", "The values leave out spin–orbit coupling.", "The remaining notes are on the crystal's structure and ground state.", "The gap of an oxide of Zn, Cd, In or tetravalent Sn in r²SCAN is often half the real one."], "caution": "Some of these results are doubtful; see the notes after them.", "structure": {"cell": {"a": 5.636, "c": 13.799}, "sites": [["Bi", "3a", 0, 0, 0], ["Bi", "3a", 0, 0, 0.4944], ["Zn", "3a", 0, 0, 0.226], ["Pd", "3a", 0, 0, 0.7133], ["O", "9b", 0.0989, 0.3493, 0.7865], ["O", "9b", 0.103, 0.7406, 0.2877]], "relaxed_in": "r²SCAN", "starting_structure": "a calculated one from the Alexandria database"}, "values": {"electronic_permittivity": 7.07, "refractive_index": 2.66, "principal_refractive_indices": [2.597, 2.689, 2.689], "birefringence": 0.092, "reflectance_below_the_gap": 0.206, "electronic_polarisability_Å3_per_formula_unit": 20.2, "electronic_permittivity_tensor": [[7.23, 0, 0], [0, 7.23, 0], [0, 0, 6.75]], "born_charges_e": [{"site": "Bi1", "mean": 4.58, "tensor": [[5.19, 0.38, 0], [-0.38, 5.19, 0], [0, 0, 3.37]]}, {"site": "Bi2", "mean": 4.73, "tensor": [[4.47, -0.06, 0], [0.06, 4.47, 0], [0, 0, 5.24]]}, {"site": "Zn", "mean": 3.08, "tensor": [[3.11, -0.44, 0], [0.44, 3.11, 0], [0, 0, 3.02]]}, {"site": "Pd", "mean": 2.9, "tensor": [[2.94, 0.05, 0], [-0.05, 2.94, 0], [0, 0, 2.82]]}, {"site": "O1", "mean": -2.54, "tensor": [[-2.44, -0.03, 0.75], [0.05, -2.96, -0.02], [0.89, -0.46, -2.23]]}, {"site": "O2", "mean": -2.56, "tensor": [[-3.17, -0.03, -0.1], [-0.15, -1.92, 0.53], [-0.04, 0.46, -2.59]]}]}, "ground_state": {"method": "r²SCAN", "program": "dft", "energy_above_hull_meV_per_atom": 40, "magnetic_order": "none"}, "notes_on_the_results": {"notes": ["Where the gap without exact exchange is narrow or closed, as it is here, HSE06's electronic permittivity can be far off. In our test on PbS, as HSE06 relaxed it, it was 24% too low."]}, "run_times": {"this_property": ["HSE06 single point (10 atoms, 4×4×4 k-mesh): 17 s on 16 vCPUs (Intel Xeon).", "HSE06 DFPT permittivity and Born charges with their ground state (10 atoms, 4×4×4 k-mesh, further k-points of its own for the field's response): 57 s on 16 vCPUs (Intel Xeon).", "Together these used 20 vCPU-minutes."]}}